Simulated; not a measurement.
{"formula": "MgSiF6", "space_group": "P-31c", "property": "effective masses", "method": {"name": "r²SCAN without spin–orbit coupling or phonons, as the bare bands' conductivity masses, averaged over each edge's carriers at 300 K", "program": "The DFT code and BoltzTraP2 26.3.1", "known_error": "We have no test on bands as narrow as its holes', whose masses depend strongly on the functional, and whose real carriers often hop as small polarons, while in our tests the electrons' masses of 12 semiconductors were 8% off HSE06's."}, "notes": ["A carrier's mass is the harmonic mean over directions.", "The distance to the next band is the least at one k-point, among the states within 0.1 eV of the edge.", "The remaining notes are on the crystal's structure and ground state.", "The gap of a halide in r²SCAN is typically 25 to 35% too narrow, by our tests."], "caution": "The crystal's structure or ground state is in some doubt; see the notes after the results.", "values": {"electron_mass_mₑ": 0.56, "electron_masses_by_direction_mₑ": {"in the ab plane": 0.57, "along c": 0.54}, "electron_density_of_states_mass_mₑ": 0.55, "effective_density_of_conduction_states_at_300_K_per_cm3": 1e+19, "conduction_bottom_at": "Γ", "distance_to_the_next_conduction_band_eV": 1.96, "hole_mass_mₑ": 15, "hole_masses_by_direction_mₑ": {"in the ab plane": 35, "along c": 7.0}, "hole_density_of_states_mass_mₑ": 28, "effective_density_of_valence_states_at_300_K_per_cm3": 3.7e+21, "valence_top_at": "M", "distance_to_the_next_valence_band_eV": 0.0}, "structure": {"cell": {"a": 4.737, "c": 8.745}, "sites": [["Mg", "2c", "1/3", "2/3", 0.25], ["Si", "2b", 0, 0, 0], ["F", "12i", 0.0309, 0.3057, 0.112]], "relaxed_in": "r²SCAN", "starting_structure": "a calculated one from the Alexandria database"}, "ground_state": {"method": "r²SCAN", "program": "dft", "energy_above_hull_meV_per_atom": 21, "magnetic_order": "none"}, "notes_on_the_results": {"notes": ["The remaining notes are on the crystal's structure and ground state.", "The crystal lies 21 meV per atom above another structure of this formula, one built by analogy with a form of MgSnF₆, in space group R-3."]}, "run_times": {"this_property": ["r²SCAN single point with band energies (16 atoms, 75 k-points, bands at 50 k-points): 11 s on 4 vCPUs (AMD EPYC).", "r²SCAN single point with band energies, 4 runs (16 atoms, 75 k-points): from 5 s to 11 s (both of those: bands at 320 k-points) on 16 vCPUs (AMD EPYC), summing to 31 s.", "BoltzTraP2, band interpolation and Boltzmann transport (16 atoms, 10 bands, 373 irreducible k-points): 8 s on 4 vCPUs (AMD EPYC).", "Together these used 9.5 vCPU-minutes."]}}